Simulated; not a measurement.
{"fragment": "Al(C2H5)Cp", "formula": "AlC7H10", "abbreviations": {"Cp": "cyclopentadienyl, C5H5"}, "face": "η₂-CuAl(001)", "about": "Part of a network of reactions for the thermal atomic layer deposition of CuAl on itself. The slab was cut from the crystal at rev-vdW-DF2's lattice (a = 12.064, b = 4.085, c = 6.914 Å), and is 11.3 Å thick, with its lowest 70% of atoms held and Al and Cu outermost. That cell is monoclinic, with β = 124.9°. In rev-vdW-DF2 it had the lowest surface energy of 43 endings of 6 low-index faces that aren't polar, each in its smallest cell, at chemical potentials midway between those of the film's equilibria with its two neighbouring solids. In rev-vdW-DF2's tests of this slab with Cl, CO and an adatom, a finer k-mesh than the energies' moved an energy of adsorption by up to 0.02 eV (1.6%), a wider cell (where the site was the same) by 0.01 eV (1.1%), and more held layers by 0.05 eV (3.6%), where the percentages are of those energies' mean size. The film is taken to be this form of the crystal, though it may grow in another, or be amorphous.", "method": "Plane-wave PAW DFT. rev-vdW-DF2 made the structures and vibrations, from starts that learned potentials proposed, and r²SCAN+rVV10, optB88-vdW and RPBE are single points on those structures. optB88-vdW is close kin to rev-vdW-DF2, so their agreement shows little, and RPBE has no dispersion, so it binds large fragments too weakly. A star marks what is adsorbed. Each fragment is alone in its cell on a clean face, where a film that grows is crowded and rough. Energies are electronic, with no zero-point energy unless they say so. The slab is Al60Cu55, with its lowest 80 atoms held, in a cell of 1.23 nm² by 30 Å, with a dipole correction. Its k-mesh is 2×2 shifted for structures and 3×3 shifted for energies, which are extrapolated from a Gaussian smearing of 0.2 eV. Each energy had a search for lower electronic states. rev-vdW-DF2's also tested for a magnet, and the other methods have spin only where it found one. Free molecules and solids were relaxed in rev-vdW-DF2 too, in cells and meshes of their own, and each method has one cutoff for them and the slab. Atoms count as bonded within 1.22 times the sum of their covalent radii plus 0.1 Å, and hollows of different stacking aren't told apart. Wavenumbers are with the slab held still, so by the reduced mass the stretch of a bond to one of its atoms is too low, by up to about half where that atom is much the lighter.", "search": "The learned potential PET-MAD relaxed 112 starts, which were made by docking it at random sites. It then tried 96 changes to the lowest. Another learned potential relaxed 144 more starts. DFT relaxed 5 of the proposed structures.", "known_errors": ["Against 9 binding energies of H, O and small molecules on Ru, Rh and Ir, derived from measurements, the mean absolute error was 0.33 eV (29% of the mean size) in rev-vdW-DF2, 0.49 (43%) in r²SCAN+rVV10, 0.33 (29%) in optB88-vdW and 0.29 (25%) in RPBE. In rev-vdW-DF2, all of them were too strong. RPBE's error is mostly that of NH₃ and two alkanes, which it binds too weakly or not at all. In rev-vdW-DF2, 7 differences between them of over 0.2 eV (0.61 on average) were 25% off, and 100% had the right sign. So rev-vdW-DF2 missed our pass mark (0.2 eV and 25%, with differences under 50% off and 85% right in sign). Trends between faces are barely tested. No measured case had a halogen, a precursor or a large ligand, or was on Mo or a compound.", "In all 26 whole reactions that were checked against tabulated enthalpies (of metal halides, carbonyls and RuO₄), all four methods put the way from the gaseous precursor to the film too far uphill, by a mean 1.6 to 1.9 eV a molecule (47% to 57% of the mean size). Their spread doesn't show this error, and how it's shared among the steps is unknown.", "A random 75 early fragments were searched again, about three times as hard and from another seed. In rev-vdW-DF2 that found a state over 0.1 eV lower (3% of a mean formation energy) in 6 of them, by at most 0.8 eV. The larger ones among them had had about 50 to 65 starts on PET-MAD, where later ones have 112."], "first_starts_that_became_something_else_on_PET-MAD": {"Al(Cp)* + C2H5*": 6}, "formation_energy_eV": {"reaction": "Al(solid) + 7 CH4(g) → Al(C2H5)(Cp)* + 9 H2(g)", "rev-vdW-DF2": 6.16, "r²SCAN+rVV10": 7.14, "optB88-vdW": 5.86, "RPBE": 8.23, "range": "2.37 eV, 35% of their mean size (1.28 eV without RPBE)", "signs": "agree"}, "in_rev-vdW-DF2": {"bonded": "Al to 2 Al and 1 Cu; C to 1 Al (×3)", "bonds_to_the_slab_Å": {"Al1–Cu(s)": [2.29], "Al1–Al(s)": [2.96, 3.01], "C9–Al(s)": [2.02], "C11–Al(s)": [2.1], "C17–Al(s)": [2.1]}, "own_bonds_Å": {"Al1–C2": 1.98, "C2–C5": 1.54, "C9–C11": 1.56, "Al1–C13": 2.4, "C11–C13": 1.48, "Al1–C15": 2.43, "C13–C15": 1.38, "C9–C17": 1.56, "C15–C17": 1.48}, "bader_charge_e": -1.04, "bader_charges_e": {"Al1": 1.69, "C2": -0.67, "C5": 0.03, "C9": -0.58, "C11": -0.53, "C13": -0.23, "C15": -0.21, "C17": -0.52}, "work_function_eV": {"clean": 4.09, "with_it": 3.75}, "d_band_centre_of_the_bonded_atoms_when_clean_eV": -3.45, "largest_move_of_a_slab_atom_Å": 0.45, "poses_and_their_eV_above_it_on_the_structures_mesh": [["Al to 2 Al and 1 Cu; C to 1 Al (×3)", 0.0], ["Al to 1 Cu; C to 1 Al", 0.06], ["Al to 1 Al and 1 Cu; C to 1 Al", 0.06], ["Al to 3 Al and 2 Cu; C to 1 Al (×3)", 0.19]], "structure_Å": "Al1 0.00 0.00 1.93; C2 -0.88 -1.13 3.30; H3 -0.34 -1.01 4.26; H4 -0.75 -2.19 3.01; C5 -2.38 -0.82 3.50; H6 -2.82 -1.45 4.29; H7 -2.55 0.23 3.78; H8 -2.95 -1.01 2.58; C9 2.03 3.47 1.91; H10 2.42 4.12 2.73; C11 2.61 2.04 2.13; H12 3.62 2.03 2.56; C13 1.61 1.40 3.03; H14 1.82 0.54 3.67; C15 0.42 2.12 3.04; H16 -0.44 1.88 3.67; C17 0.50 3.29 2.14; H18 0.00 4.18 2.55; Al(s) -2.11 0.47 -0.17; Al(s) 1.38 -1.61 -0.13; Cu(s) 0.32 0.59 -0.27; Al(s) 2.57 4.39 0.19; Al(s) 2.79 0.99 0.32; Al(s) -0.51 2.94 0.33"}, "run_times": ["a search for a fragment's poses with the learned potential PET-MAD (133 atoms): 1,500 s on 16 vCPUs (Intel Xeon).", "relaxations with a learned potential, and not DFT (133 atoms): 27 s on one shared H100.", "rev-vdW-DF2 relaxation of a slab, 6 runs (115 to 133 atoms): 109 to 872 s each on 16 vCPUs (AMD EPYC, Intel Xeon).", "rev-vdW-DF2 single point on a slab, with a search for lower electronic states, 4 runs (115 to 133 atoms): 36 to 562 s each on 16 vCPUs (AMD EPYC).", "r²SCAN+rVV10 single point on a slab, with a search for lower electronic states, 2 runs (115 to 133 atoms): 228 to 451 s each on 16 vCPUs (AMD EPYC, Intel Xeon).", "optB88-vdW single point on a slab, with a search for lower electronic states, 2 runs (115 to 133 atoms): 110 to 135 s each on 16 vCPUs (Intel Xeon).", "RPBE single point on a slab, with a search for lower electronic states, 2 runs (115 to 133 atoms): 58 to 85 s each on 16 vCPUs (AMD EPYC).", "rev-vdW-DF2 force constants of an adsorbate by finite differences in the DFT code, 3 runs (133 atoms): 1,778 to 2,552 s each on 16 vCPUs (Intel Xeon)."]}